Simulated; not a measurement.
{"formula": "Zr2TaAl2", "space_group": "P4/mbm", "property": "orbital make-up of the electronic states", "method": {"name": "r²SCAN, with Löwdin's projections of the states", "program": "our DFT code", "known_error": "In our tests on 61 crystals, our DFT code and VASP agreed within 0.05 eV on a centre and 1 point on a share nine times in ten, but another choice of orbitals often changes a share by 10 to 60% of itself, and typically moves a centre by 0.1 eV, or by 0.3 for an early metal's d and 0.7 for a metal's p."}, "notes": ["Our DFT code projects the states on free atoms' orbitals, made orthogonal by Löwdin's method, and our own script averages over energy, so counts and shares are approximate.", "A shell's centre is the mean energy of the middle 80% of its filled states, over all its element's atoms, and its marks are the means around their 10% and 90% points. Its count includes its share of the bonds, so a formally empty shell has one too.", "Energies are from the Fermi level, and states are counted down to −17 eV. A shell may have gaps between its marks, so its centre is a mean and needn't be a level. Weight in a distant band can pull a mark far out, and the centre too.", "Densities of states are of both spins, and are converged to about 5%, except beside narrow peaks and in dips. Those at the Fermi level are averaged over about 0.1 eV, so beside a steep edge they take in its tail.", "The rest of the states lies in shells that aren't named, such as most elements' outer s, or in no orbital, as between the atoms. Most metals' empty p shells aren't projected on, so their neighbours' counts and shares take in part of that weight.", "These states are calculated without spin–orbit coupling, which would split Ta 5d.", "The remaining notes are on the crystal's structure and ground state.", "The magnetic orders were compared without spin–orbit coupling, which is strong on Ta, and can change which is lowest."], "caution": "The crystal's structure or ground state is in some doubt; see the notes after the results.", "values": {"filled_shells": {"Zr 4d": {"electrons_per_atom": 3.2, "centre_eV": -1.41, "lower_mark_eV": -4.2, "upper_mark_eV": -0.3}, "Ta 5d": {"electrons_per_atom": 3.8, "centre_eV": -1.2, "lower_mark_eV": -3.3, "upper_mark_eV": -0.3}, "Al 3p": {"electrons_per_atom": 2.4, "centre_eV": -2.02, "lower_mark_eV": -5.0, "upper_mark_eV": -0.6}}, "states_at_the_fermi_level_per_eV_per_atom": 0.74, "mean_states_per_eV_per_atom_in_ranges_from_the_fermi_level": {"−1.5 to 0 eV": 1.25, "−0.3 to 0 eV": 0.69, "0 to 0.3 eV": 0.74, "0 to 1.5 eV": 0.44}, "shares_at_the_fermi_level_percent": {"Zr 4d": 46, "Ta 5d": 38, "Al 3p": 8, "the rest": 8}, "states_at_the_fermi_level_per_eV_per_atom_of_its_element": {"Zr 4d": 0.84, "Ta 5d": 1.4, "Al 3p": 0.15}}, "structure": {"cell": {"a": 7.228, "c": 3.707}, "sites": [["Zr", "4g", 0.1761, 0.6761, 0], ["Ta", "2b", 0, 0, 0.5], ["Al", "4h", 0.3746, 0.8746, 0.5]], "relaxed_in": "r²SCAN", "starting_structure": "a calculated one from the Alexandria database"}, "ground_state": {"method": "r²SCAN", "program": "our DFT code", "energy_above_hull_meV_per_atom": 116, "magnetic_order": "antiferromagnetic"}, "notes_on_the_results": {"notes": ["Within 1.5 eV of the Fermi level the density of states, per eV and atom and averaged over about 0.1 eV, is highest (1.91) at −0.50 eV. It stays above half of that from −1.38 to −0.33 eV. Within 1.5 eV of the Fermi level it is lowest (0.29) at +1.30 eV.", "The remaining notes are on the crystal's structure and ground state.", "DFT often gives a metal weak moments that the real one lacks, so this one's may not be real."]}, "run_times": {"this_property": ["Our DFT code, r²SCAN single point with density of states, 2 runs (20 atoms, 5×5×5 k-mesh, 9×9×9 k-mesh for the density of states, spin-polarised): 53 to 54 s each on 16 vCPUs."]}}